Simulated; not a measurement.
{"formula": "Ba2Ag4Zn3In", "space_group": "P-4m2", "property": "relaxed structure and formation energy", "method": {"name": "r²SCAN", "program": "dft", "known_error": "On alloys and other crystals with few anions or none in our tests, it missed measured formation enthalpies by 0.05 eV per atom and volumes by 1.5% on average. Its competing phases and elements may have used any of our builds. Put on one zero, their energies agreed within 0.13 meV per atom in nine of ten, but about one magnetic run in fifty ended in another state."}, "notes": ["A learned potential took the relaxation's first steps, and DFT finished it. No distortion of lower symmetry was looked for, except any that an order of spins or orbitals brings, so the crystal may be unstable against one.", "The hull is built from a list of measured and predicted phases of these elements, in the same method. Most of those were relaxed by a learned potential and then loosely by DFT, which in a few left the potential's cell as it was.", "In our tests the cohesive energies of 22 transition metals missed by 0.4 eV per atom on average, and a compound carries its elements' errors in proportion.", "The states at the Fermi level are averaged over about 0.1 eV.", "A label such as Ag1 counts that element's sites, in the structure's order.", "The formation energy is relative to bcc Ba, fcc Ag, hcp Zn and tetragonal In.", "Our list of phases has no other structure of this formula, so none was compared."], "values": {"formation_energy_eV_per_atom": -0.228, "energy_above_hull_meV_per_atom": 67, "cohesive_energy_eV_per_atom": 2.47, "band_gap_eV": 0.0, "states_at_fermi_level_per_eV_per_atom": 0.47, "unenhanced_sommerfeld_coefficient_mJ_per_K2_per_mol_of_atoms": 1.1, "density_g_per_cm3": 6.98, "volume_Å3_per_atom": 24.18, "magnetic_order": "none", "dimensions_of_bonding": 3, "is_polar": false, "nearest_neighbours_Å": {"Ag–Zn": 2.66, "Ag–In": 2.79, "Ba–Ag": 3.5}, "neighbours": {"Ba": "8 Ag (4 at 3.50 and 4 at 3.61 Å), 7 Zn (4 at 3.63, 2 at 3.64 and 1 at 3.77 Å) and 2 In at 3.64 Å", "Ag1 and Ag2": "4 Zn at 2.67 Å, 4 Ag at 3.37 Å and 4 Ba at 3.50 Å", "Ag3": "3 Zn (1 at 2.66 and 2 at 2.79 Å), 2 In at 2.79 Å and 4 Ba at 3.61 Å", "Zn1": "4 Ag at 2.79 Å, 4 In at 3.37 Å and 4 Ba at 3.64 Å [distorted cuboctahedron]", "Zn2": "5 Ag (1 at 2.66 and 4 at 2.67 Å) and 5 Ba (4 at 3.63 and 1 at 3.77 Å)", "In": "4 Ag at 2.79 Å, 4 Zn at 3.37 Å and 4 Ba at 3.64 Å"}, "lowest_mixture_of_other_formulas": [{"formula": "BaAg3Zn2", "space_group": "Cmcm", "share_of_atoms": 0.671, "formation_energy_eV_per_atom": -0.225, "structure_is_from": "OQMD"}, {"formula": "BaIn2", "space_group": "Imma", "share_of_atoms": 0.15, "formation_energy_eV_per_atom": -0.655, "structure_is_from": "the Materials Project"}, {"formula": "BaAg2", "space_group": "P6/mmm", "share_of_atoms": 0.097, "formation_energy_eV_per_atom": -0.291, "structure_is_from": "the Materials Project"}, {"formula": "BaZn13", "space_group": "Fm-3c", "share_of_atoms": 0.082, "formation_energy_eV_per_atom": -0.216, "structure_is_from": "the Materials Project"}], "energy_above_that_mixture_meV_per_atom": 67}, "structure": {"cell": {"a": 4.767, "c": 10.641}, "sites": [["Ba", "2g", 0, 0.5, 0.2411], ["Ag", "1a", 0, 0, 0], ["Ag", "1b", 0.5, 0.5, 0], ["Ag", "2g", 0, 0.5, 0.6363], ["Zn", "1c", 0.5, 0.5, 0.5], ["Zn", "2g", 0, 0.5, 0.8867], ["In", "1d", 0, 0, 0.5]], "relaxed_in": "r²SCAN", "before_relaxation": {"source": "a calculated one from the Alexandria database", "space_group": "P-4m2", "cell": {"a": 4.786, "c": 10.922}, "sites": [["Ba", "2g", 0, 0.5, 0.2427], ["Ag", "1a", 0, 0, 0], ["Ag", "1b", 0.5, 0.5, 0], ["Ag", "2g", 0, 0.5, 0.6373], ["Zn", "1c", 0.5, 0.5, 0.5], ["Zn", "2g", 0, 0.5, 0.8834], ["In", "1d", 0, 0, 0.5]]}}, "notes_on_the_results": {"notes": ["The BaAg₂ in the mixture lies 7 meV per atom below a measured form, which is in space group Imma (COD 2009180).", "No lower state came from starting with parallel spins."]}, "run_times": {"relaxation_and_ground_state": ["The learned potential PET-MAD, first guess at the structure, which DFT may not use (10 atoms): 11 s on 4 vCPUs (AMD EPYC).", "r²SCAN single point, 5 runs (10 atoms): from 12 s (128 k-points, light settings) to 26 s (384 k-points) on 4 vCPUs (AMD EPYC), summing to 1.8 min.", "r²SCAN relaxation, 2 runs (10 atoms): 17 s (192 k-points, 5 steps) and 25 s (384 k-points, 6 steps) on 16 vCPUs (AMD EPYC).", "r²SCAN single point with band energies (10 atoms, 192 k-points, bands at 121 k-points): 20 s on 16 vCPUs (AMD EPYC).", "Together these used 24 vCPU-minutes."]}}